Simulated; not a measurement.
{"formula": "Y3In", "space_group": "I4/mmm", "property": "optical response and colour of a metal", "method": {"name": "r²SCAN", "program": "dft", "known_error": "In our tests on 21 metals, its reflectance near 633 nm missed the measured one by 4 percentage points in the median, but by 19 to 28 in copper, TiN and AuAl₂, and in an earlier test by 38 in VN."}, "notes": ["The spectrum is that of independent particles, without local fields or spin–orbit coupling. The free electrons' damping isn't calculated, but taken as 0.1 eV. The transitions between bands are smeared by 0.1 eV, and their lifetimes, which would smooth peaks and dips, are left out.", "A reflectance is a flat surface's at normal incidence, and the colour is that of its mirror reflection in daylight. They and ε are means over polarisations. The film is free-standing and has that mean ε, and the sunlight is AM1.5G. The sphere is far smaller than the wavelength, and a value for a range is a mean over photon energy.", "These are the figures of the magnetic order that is given, and can change much with that order. The plasma energy and colour can be far off if the moments are false. Its magnetic order, with its orbitals, has less symmetry than the structure, and so adds to any difference between polarisations. Domains, or warmth, would average that part out.", "The lowest plasmon is taken as the first energy at which ε₁ rises through zero with an ε₂ under 2, or under 5 if that zero is sharp. The strongest peak of energy loss can lie far higher. Over 8 eV ε₁ often grazes zero, so the plasmon can be many eV wide, and another zero could have counted. Its energy hasn't been tested against measurement.", "The remaining notes are on the crystal's structure and ground state.", "r²SCAN can give a metal moments that are too large, or that the real one lacks, and can choose the wrong order."], "caution": "The crystal's structure or ground state is in some doubt; see the notes after the results.", "structure": {"cell": {"a": 4.828, "c": 19.896}, "sites": [["Y", "4c", 0, 0.5, 0], ["Y", "4d", 0, 0.5, 0.25], ["Y", "4e", 0, 0, 0.1216], ["In", "4e", 0, 0, 0.3756]], "relaxed_in": "r²SCAN", "starting_structure": "a calculated one from the Alexandria database"}, "values": {"unscreened_plasma_energy_of_free_electrons_eV": 1.41, "least_unscreened_plasma_energy_over_polarisations_eV": 1.33, "polarisation_of_plasmon_and_onset": "none, as they are those of the mean ε", "lowest_plasmon_eV": 12.56, "interband_onset_eV": null, "reflectance_percent": {"450 nm": 46, "550 nm": 59, "633 nm": 61, "650 nm": 61}, "permittivity_at_633_nm": {"ε1": -6.7, "ε2": 19}, "interband_ε2": {"0.5 eV": 59, "0.75 eV": 50, "1 eV": 37, "1.25 eV": 34, "1.5 eV": 29, "2 eV": 18, "3 eV": 8.2, "5 eV": 7.7}, "plasmonic_quality_−ε1/ε2_at_633_nm": 0.36, "colour_CIELAB": {"L*": 81, "a*": -3, "b*": 12, "C*": 12}, "sunlight_absorbed_by_an_opaque_piece_percent": 42, "daylight_through_a_10_nm_film_percent": 30, "width_of_hyperbolic_range_eV": 0.0, "absorption_of_a_small_sphere_in_water_um2_per_um3": {"400 to 700 nm": 23, "700 to 1350 nm": 4.7}, "mean_interband_ε2_from_800_to_2500_nm": 40}, "ground_state": {"method": "r²SCAN", "program": "dft", "energy_above_hull_meV_per_atom": 62, "magnetic_order": "antiferromagnetic"}, "notes_on_the_results": {"notes": ["The free electrons' plasma energy is 1.41 eV (1.4 across c and 1.3 along c). The mean ε₁ first rises through zero at 3.04 eV, but with an ε₂ of 8.4 that is too damped to count as a plasmon. The lowest zero that is sharp, or has little loss, is the plasmon at 12.56 eV.", "The mean ε₂ of the transitions between bands is already over 1 at 0.3 eV, the lowest energy that is looked at, so no onset is given. A clear window, in which it stays under 1 just above the plasmon, is looked for only where the plasmon lies under 5 eV.", "At 633 nm, depending on the polarisation, it reflects 61% across c and 59% along c, a contrast of 3 points by the unrounded values.", "The absorption of a small sphere of it in water has no strong, clear peak between 0.5 and 5 eV, but rises to 62 μm² per μm³ by 5 eV. The sphere's plasmon needs ε₁ near −3.5 and a small ε₂.", "From 3.92 eV to 4.21 eV, ε₁ is negative for one polarisation and positive for another, and that is the widest of several such stretches. But to count as hyperbolic it has to be larger in size than ε₂ in both, and no such range is 0.05 eV wide. Within that stretch it comes nearest at 4.08 eV, where ε is −0.32 + 8.1i across c and 0.30 + 7.6i along c.", "The remaining notes are on the crystal's structure and ground state.", "Another structure of this formula, one from the Materials Project in space group P6_3/mmc, lies 42 meV per atom below the crystal.", "In its magnetic order, a distortion shifts atoms by up to 0.01 Å, which is averaged out in the structure that is given."]}, "run_times": {"this_property": ["r²SCAN single point with independent-particle optics (8 atoms, 400 k-points, 200-point k-mesh for the optics, 141 bands, k·p interpolation between the k-points, spin-polarised): 2.1 min on 4 vCPUs (AMD EPYC)."]}}